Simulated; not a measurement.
{"formula": "Ba2Sr(BO3)2", "space_group": "C2/m", "property": "infrared spectrum", "method": {"name": "r²SCAN, from the harmonic vibrations at Γ and the Born charges", "program": "dft", "known_error": "In our tests of r²SCAN on 200 measured infrared and Raman lines of 41 crystals, half of the frequencies were within 1.6% and nine in ten within 7%, soft ones worst, but no intensity was compared with a measurement."}, "notes": ["By symmetry, the optical modes are 9Ag + 6Bg, seen in Raman spectra alone; and 6Au + 9Bu, seen in infrared spectra alone.", "Only a few kinds of bond are examined in naming a mode's motion, so it may also stretch others.", "The lines are at their harmonic, transverse frequencies. Stability away from Γ wasn't calculated. Intensities are areas, averaged over directions and for a mole of the formula as it's written. A relative one has the largest as 100, and is null where symmetry forbids the line. Brackets give the direction of the field that is absorbed. Only the main shares of the kinetic energy are given.", "The remaining notes are on the crystal's structure and ground state.", "The gap in r²SCAN is typically 20 to 30% too narrow, by our tests."], "caution": "Some of these results are doubtful; see the notes after them.", "structure": {"cell": {"a": 9.827, "b": 5.492, "c": 6.896, "beta": 119.61}, "sites": [["Ba", "4i", 0.2063, 0, 0.683], ["Sr", "2a", 0, 0, 0], ["B", "4i", 0.4485, 0, 0.2555], ["O", "4i", 0.2882, 0, 0.1666], ["O", "8j", 0.0303, 0.2825, 0.2946]], "relaxed_in": "r²SCAN", "starting_structure": "a calculated one, made by putting other elements into a structure from the Materials Project or the Crystallography Open Database and relaxing it with the learned potential PET-OMat"}, "values": {"infrared_active_lines": 15, "strongest_line_cm-1": 1226, "its_intensity_km_per_mol": 2618, "total_intensity_km_per_mol": 7880, "highest_polar_longitudinal_frequency_cm-1": 1328, "lines": [{"frequency_cm-1": 80, "symmetry": "Ag", "relative_intensity": null, "raman_active": true, "kinetic_energy": "Ba 88%"}, {"frequency_cm-1": 87, "symmetry": "Bg", "relative_intensity": null, "raman_active": true, "kinetic_energy": "Ba 85%"}, {"frequency_cm-1": 104, "symmetry": "Bu (⊥ b)", "relative_intensity": 11, "raman_active": false, "kinetic_energy": "O 41%, Ba 39%"}, {"frequency_cm-1": 115, "symmetry": "Ag", "relative_intensity": null, "raman_active": true, "kinetic_energy": "Ba 86%"}, {"frequency_cm-1": 123, "symmetry": "Au (∥ b)", "relative_intensity": 7, "raman_active": false, "kinetic_energy": "Ba 40%, Sr 31%, O 25%"}, {"frequency_cm-1": 135, "symmetry": "Bg", "relative_intensity": null, "raman_active": true, "kinetic_energy": "O 77%"}, {"frequency_cm-1": 143, "symmetry": "Bu (⊥ b)", "relative_intensity": 2, "raman_active": false, "kinetic_energy": "Sr 55%, Ba 37%"}, {"frequency_cm-1": 146, "symmetry": "Au (∥ b)", "relative_intensity": 7, "raman_active": false, "kinetic_energy": "O 67%, Sr 31%"}, {"frequency_cm-1": 166, "symmetry": "Ag", "relative_intensity": null, "raman_active": true, "kinetic_energy": "O 70%, Ba 24%"}, {"frequency_cm-1": 177, "symmetry": "Bg", "relative_intensity": null, "raman_active": true, "kinetic_energy": "O 99%", "motion": "turns BO₃ groups"}, {"frequency_cm-1": 185, "symmetry": "Bu (⊥ b)", "relative_intensity": 15, "raman_active": false, "kinetic_energy": "O 63%, Sr 25%"}, {"frequency_cm-1": 191, "symmetry": "Au (∥ b)", "relative_intensity": 9, "raman_active": false, "kinetic_energy": "O 89%", "motion": "turns BO₃ groups"}, {"frequency_cm-1": 204, "symmetry": "Bu (⊥ b)", "relative_intensity": 16, "raman_active": false, "kinetic_energy": "Sr 48%, O 43%"}, {"frequency_cm-1": 224, "symmetry": "Ag", "relative_intensity": null, "raman_active": true, "kinetic_energy": "O 85%", "motion": "shifts BO₃ groups"}, {"frequency_cm-1": 250, "symmetry": "Bu (⊥ b)", "relative_intensity": 14, "raman_active": false, "kinetic_energy": "O 73%, Sr 23%"}, {"frequency_cm-1": 264, "symmetry": "Bg", "relative_intensity": null, "raman_active": true, "kinetic_energy": "O 94%", "motion": "turns BO₃ groups"}, {"frequency_cm-1": 284, "symmetry": "Ag", "relative_intensity": null, "raman_active": true, "kinetic_energy": "O 85%, B 15%", "motion": "shifts BO₃ groups"}, {"frequency_cm-1": 293, "symmetry": "Au (∥ b)", "relative_intensity": 8, "raman_active": false, "kinetic_energy": "O 84%", "motion": "turns BO₃ groups"}, {"frequency_cm-1": 564, "symmetry": "Au (∥ b)", "relative_intensity": 1, "raman_active": false, "kinetic_energy": "O 91%", "motion": "bends BO₃ groups"}, {"frequency_cm-1": 566, "symmetry": "Bg", "relative_intensity": null, "raman_active": true, "kinetic_energy": "O 92%", "motion": "bends BO₃ groups"}, {"frequency_cm-1": 584, "symmetry": "Ag", "relative_intensity": null, "raman_active": true, "kinetic_energy": "O 91%", "motion": "bends BO₃ groups"}, {"frequency_cm-1": 590, "symmetry": "Bu (⊥ b)", "relative_intensity": 1, "raman_active": false, "kinetic_energy": "O 91%", "motion": "bends BO₃ groups"}, {"frequency_cm-1": 733, "symmetry": "Bu (⊥ b)", "relative_intensity": 11, "raman_active": false, "kinetic_energy": "B 82%, O 18%", "motion": "bends BO₃ groups"}, {"frequency_cm-1": 772, "symmetry": "Ag", "relative_intensity": null, "raman_active": true, "kinetic_energy": "B 79%, O 21%", "motion": "bends BO₃ groups"}, {"frequency_cm-1": 911, "symmetry": "Bu (⊥ b)", "relative_intensity": 0, "raman_active": false, "kinetic_energy": "O 100%", "motion": "stretches B–O symmetrically"}, {"frequency_cm-1": 919, "symmetry": "Ag", "relative_intensity": null, "raman_active": true, "kinetic_energy": "O 99%", "motion": "stretches B–O symmetrically"}, {"frequency_cm-1": 1185, "symmetry": "Bg", "relative_intensity": null, "raman_active": true, "kinetic_energy": "B 75%, O 25%", "motion": "stretches B–O antisymmetrically"}, {"frequency_cm-1": 1198, "symmetry": "Au (∥ b)", "relative_intensity": 98, "raman_active": false, "kinetic_energy": "B 77%, O 23%", "motion": "stretches B–O antisymmetrically"}, {"frequency_cm-1": 1226, "symmetry": "Bu (⊥ b)", "relative_intensity": 100, "raman_active": false, "kinetic_energy": "B 75%, O 25%", "motion": "stretches B–O antisymmetrically"}, {"frequency_cm-1": 1229, "symmetry": "Ag", "relative_intensity": null, "raman_active": true, "kinetic_energy": "B 74%, O 26%", "motion": "stretches B–O antisymmetrically"}]}, "ground_state": {"method": "r²SCAN", "program": "dft", "energy_above_hull_meV_per_atom": 0, "magnetic_order": "none"}, "notes_on_the_results": {"notes": ["The second strongest line, at 1198 cm⁻¹, is 98% as strong as the strongest, so a small error could make them change places.", "The Born charges, as means over directions and each element's atoms, are 2.69 for Ba, 2.57 for Sr, 1.97 for B and −1.98 for O. A line's dipole needn't follow from the mean Born charges, since their principal values run from 0.44 to 2.74 for B and from −2.78 to −1.28 for O."]}, "run_times": {"this_property": ["r²SCAN DFPT Γ-point phonons, permittivity and Born charges with their ground state (11 atoms, 60 k-points, further k-points of its own for the field's response): 10 s on 16 vCPUs (AMD EPYC)."]}}